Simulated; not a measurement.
{"material": "amorphous Sn₀.₇La₀.₃O₁.₈₅ on InAs", "family": "amorphous insulators on silicon, germanium and other cubic channels", "design": {"channel": "InAs", "host": "Sn", "guest": "La", "share": 0.3, "nitrogen": 0}, "what": "one periodic stack of amorphous Sn₀.₇La₀.₃O₁.₈₅ and InAs(001), with two interfaces", "formula": "In48La16Sn38As40O112", "method": "A stack is periodic, with two abrupt interfaces on InAs(001), and has no native oxide, interlayer, hydrogen or fixed charge. Both of the channel's faces end in In. The insulator has just enough extra anions to take the electrons of the faces' cut bonds. The insulator was melted and quenched between the faces by the learned potential PET-MAD, with every mass set to 25 u, under restraints that keep the channel whole, its back bonds free of anions, the anions apart and the film unpolarised. Then r²SCAN relaxed it for up to about eight steps at one k-point, with the channel's inner planes held, and lined up the two sides by the potentials at their atoms. The insulator's edges are medians over 6 cells of the glass alone, which PET-MAD quenched and r²SCAN relaxed. They are from PBE0 with 1/ε∞ of exact exchange, in one snapshot of PET-MAD's zero-point and 300 K vibrations. The channel's edges are HSE06's at r²SCAN's lattice, with the valence edge raised as spin–orbit coupling raises r²SCAN's. The code is our DFT code, but for the channel's lattice and spin–orbit shift and the glass's ε∞, which are VASP's.", "check_against_measurements": {"summary": "This method failed its check, against internal photoemission from one group on 12 channels and photoemission from seven groups on silicon. Between channels, a change in the insulator's conduction edge over the channel's valence edge was 0.68 eV off (root mean square), where 0.5 was allowed and predicting no change gives 0.70. A change of insulator was 0.69 eV off for electrons, against 0.64, and 0.87 for holes, against 0.92. Without silica, both were about twice as far off as predicting no change. Against internal photoemission, the conduction edges of insulators other than silica lay 0.5 eV too low on silicon, on average, and 0.5 eV too high on germanium. Barriers for holes were 0.7 eV too high on average, and Al₂O₃'s and HfO₂'s on silicon 0.9 to 2.3 eV too high. Nine of the alloy channels weren't compared, SiGe among them. The channel's gap, which the barrier for electrons subtracts, is unchecked, as are the density, the permittivity and the bonds.", "properties": {}}, "caveats": ["The potential feels no long-range field, and it sets where the ions near the interface end up, and so the interface's dipole. Melting eight pairs again in r²SCAN moved their mean barriers by up to 0.7 eV, and the standard errors leave that out.", "A stack has a gap if r²SCAN gives it over 0.3 eV at its one k-point. The others are averaged in, and the mean is unsound if they are the majority.", "By our own rule, a cell is partly crystallised if its cations' strongest Bragg peak is over half a perfect crystal's. Glassy ones have 0.15 to 0.4 of it, and some lie between.", "The hybrid's gaps of these glasses can miss those of real films by about 2 eV either way. Silica's is 9.9 eV against a measured 8.9 (Afanas'ev and Stesmans, 2000)."], "this_stack": {"electron_barrier_ev": 1.193, "hole_barrier_ev": 2.417, "r2scan_gap_at_one_k_point_ev": 1.176}, "mean_of_all_stacks": {"electron_barrier_ev": 0.763, "hole_barrier_ev": 2.848, "percent_with_a_gap": 70.0}, "partly_crystallised": false, "strongest_bragg_peak_of_the_cations": 0.187, "mean_atom_of_the_channel_faces": {"bonds_to_insulator_anions": 2.312, "bonds_to_insulator_cations": 0.062, "bonds_along_the_face": 0.0, "share_with_under_four_bonds": 0.0}, "largest_force_left_ev_angstrom": 0.197, "quench_ps": 13.8, "structure_from_learned_potential": {"lattice_angstrom": [[12.219, 0.0, 0.0], [0.0, 12.219, 0.0], [0.0, 0.0, 34.306]], "sites_fractional": [["In", 0.0355, 0.0444, 0.4393], ["In", 0.2476, 0.2779, 0.4369], ["In", 0.962, 0.477, 0.4368], ["In", 0.2557, 0.7629, 0.4412], ["In", 0.4852, 0.0109, 0.4441], ["In", 0.7001, 0.2338, 0.4665], ["In", 0.5371, 0.5202, 0.4484], ["In", 0.7371, 0.7628, 0.4479], ["As", 0.1156, 0.3879, 0.3937], ["As", 0.3737, 0.1395, 0.3979], ["As", 0.1282, 0.8846, 0.3977], ["As", 0.3825, 0.6214, 0.4047], ["As", 0.63, 0.3654, 0.406], ["As", 0.8632, 0.1355, 0.4066], ["As", 0.6178, 0.8831, 0.4013], ["As", 0.8704, 0.6419, 0.4009], ["In", 0.9908, 0.2418, 0.3562], ["In", 0.2554, 0.0057, 0.3545], ["In", 0.0035, 0.754, 0.3555], ["In", 0.2569, 0.508, 0.3551], ["In", 0.5066, 0.256, 0.3557], ["In", 0.756, 0.0037, 0.3582], ["In", 0.5007, 0.7509, 0.3569], ["In", 0.7512, 0.5003, 0.3582], ["As", 0.125, 0.125, 0.3116], ["As", 0.375, 0.375, 0.3116], ["As", 0.125, 0.625, 0.3116], ["As", 0.375, 0.875, 0.3116], ["As", 0.625, 0.125, 0.3116], ["As", 0.875, 0.375, 0.3116], ["As", 0.625, 0.625, 0.3116], ["As", 0.875, 0.875, 0.3116], ["In", 0.0, 0.0, 0.2671], ["In", 0.25, 0.25, 0.2671], ["In", 0.0, 0.5, 0.2671], ["In", 0.25, 0.75, 0.2671], ["In", 0.5, 0.0, 0.2671], ["In", 0.75, 0.25, 0.2671], ["In", 0.5, 0.5, 0.2671], ["In", 0.75, 0.75, 0.2671], ["As", 0.125, 0.375, 0.2226], ["As", 0.375, 0.125, 0.2226], ["As", 0.125, 0.875, 0.2226], ["As", 0.375, 0.625, 0.2226], ["As", 0.625, 0.375, 0.2226], ["As", 0.875, 0.125, 0.2226], ["As", 0.625, 0.875, 0.2226], ["As", 0.875, 0.625, 0.2226], ["In", 0.0, 0.25, 0.1781], ["In", 0.25, 0.0, 0.1781], ["In", 0.0, 0.75, 0.1781], ["In", 0.25, 0.5, 0.1781], ["In", 0.5, 0.25, 0.1781], ["In", 0.75, 0.0, 0.1781], ["In", 0.5, 0.75, 0.1781], ["In", 0.75, 0.5, 0.1781], ["As", 0.125, 0.125, 0.1336], ["As", 0.375, 0.375, 0.1336], ["As", 0.125, 0.625, 0.1336], ["As", 0.375, 0.875, 0.1336], ["As", 0.625, 0.125, 0.1336], ["As", 0.875, 0.375, 0.1336], ["As", 0.625, 0.625, 0.1336], ["As", 0.875, 0.875, 0.1336], ["In", 0.0024, 0.9973, 0.0911], ["In", 0.2571, 0.2461, 0.0898], ["In", 0.9975, 0.504, 0.0878], ["In", 0.254, 0.7461, 0.0892], ["In", 0.5046, 0.9993, 0.0868], ["In", 0.7507, 0.2496, 0.0898], ["In", 0.503, 0.4962, 0.088], ["In", 0.7483, 0.7512, 0.0875], ["As", 0.1303, 0.3715, 0.0442], ["As", 0.3851, 0.1345, 0.0427], ["As", 0.142, 0.8879, 0.0489], ["As", 0.3709, 0.6154, 0.0436], ["As", 0.6319, 0.3721, 0.0437], ["As", 0.8707, 0.1156, 0.0483], ["As", 0.6172, 0.8646, 0.0399], ["As", 0.8783, 0.6303, 0.0415], ["In", 0.0238, 0.2194, 0.0089], ["In", 0.2597, 0.0107, 0.9972], ["In", 0.0082, 0.7758, 0.0066], ["In", 0.2723, 0.4651, 0.9973], ["In", 0.5107, 0.2545, 0.9932], ["In", 0.7682, 0.9723, 0.0003], ["In", 0.4923, 0.719, 0.9916], ["In", 0.7371, 0.5124, 0.9989], ["O", 0.9724, 0.2962, 0.6417], ["La", 0.5696, 0.9965, 0.6196], ["Sn", 0.2017, 0.6576, 0.7659], ["O", 0.6562, 0.1011, 0.5678], ["O", 0.5424, 0.8212, 0.9452], ["O", 0.0037, 0.0431, 0.6698], ["La", 0.5414, 0.1758, 0.876], ["O", 0.3867, 0.06, 0.9578], ["O", 0.683, 0.6035, 0.4654], ["O", 0.6813, 0.0554, 0.8415], ["O", 0.3002, 0.8552, 0.8985], ["O", 0.4057, 0.2161, 0.5627], ["O", 0.3929, 0.0683, 0.6308], ["Sn", 0.7769, 0.5349, 0.5088], ["Sn", 0.5088, 0.3457, 0.6875], ["Sn", 0.5239, 0.7339, 0.6647], ["La", 0.165, 0.3858, 0.7568], ["Sn", 0.9056, 0.2754, 0.7504], ["O", 0.4917, 0.9667, 0.5564], ["Sn", 0.5291, 0.1175, 0.531], ["Sn", 0.2621, 0.174, 0.8335], ["O", 0.8039, 0.2855, 0.8885], ["O", 0.6648, 0.1743, 0.764], ["Sn", 0.7334, 0.8179, 0.7199], ["O", 0.7829, 0.3773, 0.7736], ["O", 0.1331, 0.7259, 0.4839], ["La", 0.5203, 0.6217, 0.5651], ["Sn", 0.657, 0.1128, 0.7087], ["O", 0.4364, 0.8251, 0.6265], ["Sn", 0.8225, 0.7944, 0.8146], ["O", 0.3056, 0.5332, 0.7387], ["O", 0.0601, 0.2346, 0.7274], ["O", 0.2416, 0.9096, 0.5448], ["O", 0.6379, 0.6332, 0.9776], ["La", 0.9738, 0.2412, 0.8507], ["O", 0.1776, 0.669, 0.8921], ["O", 0.2337, 0.5291, 0.5265], ["O", 0.1911, 0.1032, 0.5871], ["O", 0.3479, 0.7346, 0.7813], ["O", 0.414, 0.1118, 0.8162], ["O", 0.0164, 0.0805, 0.8921], ["O", 0.5015, 0.0528, 0.7269], ["O", 0.8184, 0.2006, 0.7067], ["Sn", 0.0498, 0.6592, 0.6108], ["O", 0.2115, 0.5765, 0.8173], ["La", 0.3451, 0.7092, 0.8494], ["O", 0.1337, 0.0684, 0.823], ["La", 0.6591, 0.6802, 0.9114], ["O", 0.0679, 0.5688, 0.7554], ["O", 0.3783, 0.8686, 0.4625], ["O", 0.2891, 0.2633, 0.7853], ["O", 0.6201, 0.2138, 0.9475], ["O", 0.3955, 0.0576, 0.4982], ["Sn", 0.8777, 0.1357, 0.657], ["O", 0.103, 0.7986, 0.6337], ["La", 0.9039, 0.5348, 0.7822], ["Sn", 0.0614, 0.9402, 0.7953], ["Sn", 0.5555, 0.4517, 0.855], ["O", 0.5996, 0.4443, 0.7195], ["Sn", 0.1537, 0.9825, 0.8815], ["O", 0.9149, 0.6376, 0.5117], ["O", 0.7442, 0.9812, 0.7345], ["O", 0.5193, 0.9857, 0.8876], ["O", 0.2729, 0.0877, 0.7373], ["Sn", 0.8289, 0.4588, 0.8978], ["O", 0.4242, 0.3962, 0.9771], ["O", 0.708, 0.6465, 0.5441], ["O", 0.7327, 0.0604, 0.6566], ["O", 0.5923, 0.3039, 0.8284], ["Sn", 0.097, 0.8503, 0.5232], ["O", 0.3218, 0.848, 0.9758], ["La", 0.8226, 0.0403, 0.5467], ["O", 0.8519, 0.7964, 0.6785], ["La", 0.1718, 0.474, 0.8721], ["O", 0.2107, 0.7081, 0.7059], ["Sn", 0.4069, 0.1567, 0.7594], ["Sn", 0.2405, 0.7384, 0.9412], ["O", 0.3119, 0.3016, 0.4926], ["O", 0.0862, 0.9895, 0.4941], ["O", 0.5628, 0.2711, 0.5096], ["O", 0.4533, 0.3393, 0.8892], ["O", 0.9454, 0.2155, 0.9553], ["La", 0.4892, 0.6121, 0.7479], ["O", 0.4783, 0.2954, 0.7439], ["O", 0.57, 0.5107, 0.9118], ["O", 0.2033, 0.947, 0.6842], ["O", 0.886, 0.6999, 0.5975], ["O", 0.1033, 0.0829, 0.9823], ["Sn", 0.3214, 0.2099, 0.6202], ["O", 0.9109, 0.8953, 0.9766], ["O", 0.1011, 0.7161, 0.5578], ["O", 0.093, 0.8637, 0.8469], ["La", 0.3262, 0.8938, 0.7353], ["O", 0.509, 0.4936, 0.5068], ["O", 0.3988, 0.4547, 0.5746], ["O", 0.5345, 0.7631, 0.858], ["O", 0.977, 0.4396, 0.8743], ["O", 0.9939, 0.5848, 0.6584], ["Sn", 0.7634, 0.7685, 0.6304], ["Sn", 0.8322, 0.7639, 0.5442], ["Sn", 0.0813, 0.5857, 0.5205], ["O", 0.896, 0.94, 0.8057], ["O", 0.1815, 0.1882, 0.6557], ["O", 0.6373, 0.689, 0.713], ["O", 0.097, 0.6945, 0.9641], ["O", 0.7921, 0.4031, 0.9541], ["O", 0.136, 0.815, 0.7661], ["Sn", 0.0142, 0.4308, 0.672], ["O", 0.5569, 0.4956, 0.7976], ["Sn", 0.978, 0.0317, 0.9464], ["O", 0.8035, 0.0622, 0.9479], ["Sn", 0.0724, 0.2095, 0.6042], ["La", 0.0445, 0.8318, 0.6966], ["O", 0.0862, 0.9027, 0.9274], ["O", 0.2479, 0.4599, 0.9362], ["O", 0.3984, 0.5339, 0.8664], ["O", 0.8312, 0.7384, 0.7594], ["Sn", 0.3905, 0.8892, 0.5205], ["O", 0.7457, 0.8684, 0.5841], ["La", 0.2635, 0.9167, 0.6206], ["O", 0.1629, 0.2901, 0.8535], ["O", 0.9245, 0.6811, 0.8328], ["O", 0.5903, 0.2173, 0.6704], ["Sn", 0.2338, 0.4772, 0.5812], ["Sn", 0.2716, 0.572, 0.6806], ["O", 0.6169, 0.0799, 0.4793], ["O", 0.4326, 0.7398, 0.5325], ["La", 0.2135, 0.1357, 0.5196], ["O", 0.0325, 0.445, 0.4925], ["O", 0.8479, 0.6143, 0.9184], ["O", 0.4363, 0.5859, 0.6733], ["O", 0.9507, 0.8827, 0.5462], ["O", 0.719, 0.5093, 0.858], ["O", 0.6313, 0.6695, 0.6247], ["O", 0.3794, 0.6415, 0.9454], ["Sn", 0.925, 0.3314, 0.5189], ["O", 0.383, 0.3359, 0.6533], ["O", 0.7804, 0.8459, 0.4969], ["Sn", 0.4302, 0.3591, 0.5272], ["O", 0.9216, 0.1257, 0.6002], ["O", 0.6469, 0.8575, 0.6656], ["O", 0.6817, 0.876, 0.7976], ["O", 0.2086, 0.3203, 0.5956], ["O", 0.883, 0.1593, 0.793], ["O", 0.227, 0.592, 0.6236], ["O", 0.4487, 0.788, 0.712], ["O", 0.8291, 0.4091, 0.4705], ["O", 0.0466, 0.9971, 0.742], ["O", 0.8345, 0.1992, 0.5039], ["Sn", 0.7617, 0.0485, 0.7904], ["La", 0.9925, 0.7321, 0.8966], ["Sn", 0.7838, 0.2323, 0.9434], ["O", 0.0641, 0.5154, 0.5777], ["Sn", 0.1318, 0.0982, 0.7037], ["Sn", 0.62, 0.9009, 0.8529], ["O", 0.2799, 0.0847, 0.8824], ["O", 0.1717, 0.4375, 0.6861], ["O", 0.9296, 0.4191, 0.7196], ["O", 0.0421, 0.2454, 0.5457], ["Sn", 0.4122, 0.4748, 0.9241], ["O", 0.13, 0.1748, 0.4592], ["Sn", 0.4242, 0.9248, 0.9305], ["O", 0.9978, 0.3575, 0.7928], ["O", 0.7618, 0.8211, 0.87], ["O", 0.8223, 0.4252, 0.5484], ["Sn", 0.6236, 0.3508, 0.7727]]}, "structure_after_r2scan": {"lattice_angstrom": [[12.219, 0.0, 0.0], [0.0, 12.219, 0.0], [0.0, 0.0, 34.306]], "sites_fractional": [["In", 0.0286, 0.0376, 0.4395], ["In", 0.2409, 0.2723, 0.4371], ["In", 0.9569, 0.4729, 0.4367], ["In", 0.2491, 0.7555, 0.4416], ["In", 0.4778, 0.0023, 0.4447], ["In", 0.689, 0.2246, 0.467], ["In", 0.5293, 0.5142, 0.4487], ["In", 0.7307, 0.757, 0.4488], ["As", 0.1114, 0.3853, 0.3938], ["As", 0.3708, 0.1355, 0.3987], ["As", 0.1253, 0.8808, 0.3981], ["As", 0.3786, 0.6177, 0.4049], ["As", 0.6259, 0.3605, 0.4068], ["As", 0.8587, 0.1333, 0.4072], ["As", 0.6144, 0.8796, 0.4017], ["As", 0.8677, 0.64, 0.4018], ["In", 0.9879, 0.2381, 0.3564], ["In", 0.2528, 0.0028, 0.3549], ["In", 0.0009, 0.7512, 0.3556], ["In", 0.2538, 0.5047, 0.3552], ["In", 0.5033, 0.2527, 0.3561], ["In", 0.7532, 0.0017, 0.3585], ["In", 0.4979, 0.7483, 0.3572], ["In", 0.7483, 0.4978, 0.3588], ["As", 0.125, 0.125, 0.3116], ["As", 0.375, 0.375, 0.3116], ["As", 0.125, 0.625, 0.3116], ["As", 0.375, 0.875, 0.3116], ["As", 0.625, 0.125, 0.3116], ["As", 0.875, 0.375, 0.3116], ["As", 0.625, 0.625, 0.3116], ["As", 0.875, 0.875, 0.3116], ["In", 0.0, 0.0, 0.2671], ["In", 0.25, 0.25, 0.2671], ["In", 0.0, 0.5, 0.2671], ["In", 0.25, 0.75, 0.2671], ["In", 0.5, 0.0, 0.2671], ["In", 0.75, 0.25, 0.2671], ["In", 0.5, 0.5, 0.2671], ["In", 0.75, 0.75, 0.2671], ["As", 0.125, 0.375, 0.2226], ["As", 0.375, 0.125, 0.2226], ["As", 0.125, 0.875, 0.2226], ["As", 0.375, 0.625, 0.2226], ["As", 0.625, 0.375, 0.2226], ["As", 0.875, 0.125, 0.2226], ["As", 0.625, 0.875, 0.2226], ["As", 0.875, 0.625, 0.2226], ["In", 0.0, 0.25, 0.1781], ["In", 0.25, 0.0, 0.1781], ["In", 0.0, 0.75, 0.1781], ["In", 0.25, 0.5, 0.1781], ["In", 0.5, 0.25, 0.1781], ["In", 0.75, 0.0, 0.1781], ["In", 0.5, 0.75, 0.1781], ["In", 0.75, 0.5, 0.1781], ["As", 0.125, 0.125, 0.1336], ["As", 0.375, 0.375, 0.1336], ["As", 0.125, 0.625, 0.1336], ["As", 0.375, 0.875, 0.1336], ["As", 0.625, 0.125, 0.1336], ["As", 0.875, 0.375, 0.1336], ["As", 0.625, 0.625, 0.1336], ["As", 0.875, 0.875, 0.1336], ["In", 0.0026, 0.9972, 0.0902], ["In", 0.2568, 0.2466, 0.0887], ["In", 0.9987, 0.5, 0.0876], ["In", 0.2529, 0.7477, 0.09], ["In", 0.506, 0.9964, 0.0859], ["In", 0.7528, 0.2478, 0.0902], ["In", 0.5015, 0.4981, 0.0891], ["In", 0.7455, 0.7522, 0.0872], ["As", 0.1322, 0.3734, 0.0423], ["As", 0.3822, 0.1287, 0.0418], ["As", 0.1408, 0.8841, 0.0479], ["As", 0.369, 0.6157, 0.0458], ["As", 0.6316, 0.3744, 0.0465], ["As", 0.8724, 0.1189, 0.0458], ["As", 0.6117, 0.8568, 0.0374], ["As", 0.8731, 0.625, 0.0423], ["In", 0.0363, 0.2134, 0.0068], ["In", 0.264, 0.9964, 0.9953], ["In", 0.0081, 0.7626, 0.0083], ["In", 0.2667, 0.4811, 0.9946], ["In", 0.5098, 0.2589, 0.9981], ["In", 0.7688, 0.9652, 0.0027], ["In", 0.4759, 0.703, 0.9872], ["In", 0.7323, 0.5102, 0.9992], ["O", 0.962, 0.2829, 0.6415], ["La", 0.556, 0.9844, 0.6203], ["Sn", 0.1895, 0.6317, 0.7672], ["O", 0.6459, 0.0903, 0.5687], ["O", 0.5222, 0.798, 0.939], ["O", 0.99, 0.0257, 0.6697], ["La", 0.5907, 0.1646, 0.8863], ["O", 0.3834, 0.0412, 0.9541], ["O", 0.6761, 0.5965, 0.4651], ["O", 0.6749, 0.0356, 0.8373], ["O", 0.293, 0.8237, 0.8934], ["O", 0.398, 0.2073, 0.5634], ["O", 0.3799, 0.0575, 0.6306], ["Sn", 0.7688, 0.5269, 0.5083], ["Sn", 0.4999, 0.3326, 0.6876], ["Sn", 0.5074, 0.7241, 0.6671], ["La", 0.1639, 0.3613, 0.7609], ["Sn", 0.8969, 0.2595, 0.75], ["O", 0.482, 0.956, 0.557], ["Sn", 0.5194, 0.1078, 0.5319], ["Sn", 0.2533, 0.1296, 0.8295], ["O", 0.7819, 0.2545, 0.8939], ["O", 0.6564, 0.1587, 0.7627], ["Sn", 0.719, 0.8037, 0.7209], ["O", 0.7712, 0.3576, 0.7754], ["O", 0.1234, 0.7177, 0.4838], ["La", 0.5115, 0.6112, 0.5653], ["Sn", 0.6514, 0.1013, 0.7065], ["O", 0.4218, 0.816, 0.629], ["Sn", 0.803, 0.7739, 0.8133], ["O", 0.2967, 0.5092, 0.7397], ["O", 0.0512, 0.2172, 0.7283], ["O", 0.2314, 0.8982, 0.5449], ["O", 0.621, 0.6106, 0.9724], ["La", 0.964, 0.2124, 0.8511], ["O", 0.1663, 0.6386, 0.8923], ["O", 0.2257, 0.5231, 0.5268], ["O", 0.1808, 0.094, 0.5853], ["O", 0.3324, 0.7047, 0.786], ["O", 0.3701, 0.0303, 0.8004], ["O", 0.0106, 0.049, 0.8929], ["O", 0.4999, 0.039, 0.7212], ["O", 0.8121, 0.1821, 0.7064], ["Sn", 0.0361, 0.644, 0.6108], ["O", 0.1918, 0.5384, 0.8163], ["La", 0.3459, 0.6575, 0.8529], ["O", 0.1174, 0.0356, 0.8223], ["La", 0.649, 0.6654, 0.9073], ["O", 0.058, 0.5438, 0.7526], ["O", 0.3736, 0.8585, 0.4632], ["O", 0.2982, 0.2362, 0.7889], ["O", 0.6287, 0.1941, 0.959], ["O", 0.3873, 0.0481, 0.4986], ["Sn", 0.8686, 0.122, 0.6554], ["O", 0.0905, 0.7816, 0.6343], ["La", 0.8931, 0.5181, 0.7777], ["Sn", 0.0425, 0.9125, 0.7945], ["Sn", 0.5355, 0.4259, 0.8551], ["O", 0.587, 0.4292, 0.7216], ["Sn", 0.142, 0.948, 0.8798], ["O", 0.905, 0.6296, 0.5122], ["O", 0.7376, 0.9675, 0.7329], ["O", 0.5159, 0.9798, 0.885], ["O", 0.2644, 0.0815, 0.7292], ["Sn", 0.8175, 0.4321, 0.901], ["O", 0.4235, 0.4001, 0.9798], ["O", 0.6987, 0.6357, 0.5446], ["O", 0.7238, 0.0466, 0.655], ["O", 0.5709, 0.2781, 0.8286], ["Sn", 0.0864, 0.8411, 0.5235], ["O", 0.3124, 0.8336, 0.9719], ["La", 0.8088, 0.0292, 0.5452], ["O", 0.837, 0.7791, 0.6793], ["La", 0.1599, 0.4339, 0.8728], ["O", 0.1994, 0.6855, 0.7079], ["Sn", 0.3992, 0.1311, 0.7552], ["Sn", 0.2196, 0.7289, 0.9398], ["O", 0.3041, 0.2945, 0.4932], ["O", 0.0759, 0.9802, 0.4943], ["O", 0.5552, 0.2611, 0.5106], ["O", 0.5024, 0.3284, 0.9031], ["O", 0.9529, 0.2039, 0.9539], ["La", 0.4775, 0.5961, 0.7489], ["O", 0.4698, 0.2734, 0.7429], ["O", 0.5008, 0.5538, 0.8955], ["O", 0.1907, 0.9257, 0.6855], ["O", 0.8729, 0.6878, 0.5989], ["O", 0.1068, 0.0701, 0.9812], ["Sn", 0.3087, 0.1985, 0.6198], ["O", 0.9137, 0.8874, 0.9801], ["O", 0.0886, 0.7069, 0.5583], ["O", 0.0624, 0.8367, 0.8472], ["La", 0.3069, 0.8777, 0.7408], ["O", 0.5029, 0.4828, 0.5071], ["O", 0.3897, 0.4445, 0.5745], ["O", 0.513, 0.7524, 0.8521], ["O", 0.9615, 0.4036, 0.8768], ["O", 0.9849, 0.5667, 0.6586], ["Sn", 0.7482, 0.7563, 0.6313], ["Sn", 0.8216, 0.7539, 0.5456], ["Sn", 0.0733, 0.5784, 0.5204], ["O", 0.8784, 0.9184, 0.8038], ["O", 0.1665, 0.171, 0.6538], ["O", 0.623, 0.6748, 0.7137], ["O", 0.0877, 0.6697, 0.9667], ["O", 0.7907, 0.3877, 0.958], ["O", 0.1205, 0.7881, 0.7675], ["Sn", 0.0059, 0.414, 0.6733], ["O", 0.5479, 0.4776, 0.7993], ["Sn", 0.9788, 0.0157, 0.9485], ["O", 0.806, 0.0486, 0.949], ["Sn", 0.062, 0.1994, 0.6029], ["La", 0.0328, 0.809, 0.6966], ["O", 0.0925, 0.8705, 0.9287], ["O", 0.2378, 0.4188, 0.9365], ["O", 0.357, 0.4488, 0.8635], ["O", 0.8212, 0.7204, 0.7581], ["Sn", 0.3809, 0.8792, 0.5212], ["O", 0.7333, 0.8564, 0.5853], ["La", 0.2499, 0.905, 0.6214], ["O", 0.1514, 0.2495, 0.8502], ["O", 0.8968, 0.6543, 0.8326], ["O", 0.5909, 0.2131, 0.6694], ["Sn", 0.2247, 0.4669, 0.5809], ["Sn", 0.2605, 0.5512, 0.6819], ["O", 0.6091, 0.0696, 0.4806], ["O", 0.4199, 0.7298, 0.5339], ["La", 0.2062, 0.1255, 0.5187], ["O", 0.0257, 0.4386, 0.4923], ["O", 0.8382, 0.5905, 0.9177], ["O", 0.4244, 0.5735, 0.675], ["O", 0.9401, 0.8723, 0.5468], ["O", 0.6912, 0.4792, 0.869], ["O", 0.6145, 0.6603, 0.6258], ["O", 0.3418, 0.6113, 0.9516], ["Sn", 0.9157, 0.3239, 0.5179], ["O", 0.3718, 0.3212, 0.6546], ["O", 0.7664, 0.8381, 0.4991], ["Sn", 0.423, 0.3492, 0.5275], ["O", 0.9135, 0.1128, 0.5989], ["O", 0.6326, 0.8458, 0.6675], ["O", 0.6626, 0.8497, 0.7923], ["O", 0.198, 0.3113, 0.5963], ["O", 0.8764, 0.1412, 0.7922], ["O", 0.2163, 0.5744, 0.6252], ["O", 0.432, 0.7746, 0.7157], ["O", 0.8241, 0.4027, 0.4698], ["O", 0.04, 0.9744, 0.7418], ["O", 0.8238, 0.1916, 0.5043], ["Sn", 0.7547, 0.0339, 0.787], ["La", 0.9836, 0.697, 0.894], ["Sn", 0.7898, 0.2177, 0.9518], ["O", 0.0544, 0.5045, 0.5769], ["Sn", 0.1181, 0.081, 0.7022], ["Sn", 0.598, 0.8874, 0.8463], ["O", 0.2714, 0.0457, 0.8793], ["O", 0.162, 0.4161, 0.6881], ["O", 0.9087, 0.4008, 0.7177], ["O", 0.0322, 0.2402, 0.5454], ["Sn", 0.3976, 0.4478, 0.9241], ["O", 0.1241, 0.1671, 0.4588], ["Sn", 0.4106, 0.9098, 0.9236], ["O", 0.9893, 0.3401, 0.7926], ["O", 0.7371, 0.8076, 0.8665], ["O", 0.8127, 0.4163, 0.5477], ["Sn", 0.6113, 0.3301, 0.7734]]}, "definitions": "The barrier for holes is the channel's valence edge less the insulator's, and that for electrons is the insulator's conduction edge less the channel's. By our own rule, the glass's valence edge passes over one filled level for every 20 anions, which in oxides usually puts it 0.2 to 0.7 eV under the highest, and with nitrogen can put it further. Its conduction edge passes over up to as many empty levels that are spread over fewer than ten atoms.", "run_times": ["r²SCAN and HSE06 on the channel's crystal in our DFT code (8 atoms): 52 s on 16 vCPUs (AMD EPYC).", "melt, quench and vibrations of the glass with PET-MAD, 6 runs (114 atoms): 973 to 2,774 s each on 4 vCPUs (AMD EPYC, Intel Xeon).", "r²SCAN relaxation of the glass in our DFT code, 6 runs (114 atoms): 178 to 932 s each on 16 vCPUs (AMD EPYC, Intel Xeon).", "levels of the glass in our DFT code, once with HSE06 and twice with dielectric-dependent PBE0, 6 runs (114 atoms): 423 to 770 s each on 16 vCPUs (AMD EPYC, Intel Xeon).", "melt and quench of the insulator on the channel with PET-MAD, 10 runs (254 atoms): 618 to 1,556 s each on 16 vCPUs (AMD EPYC, Intel Xeon).", "r²SCAN relaxation of the stack in our DFT code, 10 runs (254 atoms): 526 to 1,559 s each on 16 vCPUs (AMD EPYC, Intel Xeon)."]}